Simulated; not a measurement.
{"film": "amorphous In–Ga–Zn oxide (In:Ga:Zn = 2:1:1)", "defect": "an added O₂ molecule", "series": "O₂ molecules in amorphous In–Ga–Zn oxide (In:Ga:Zn = 2:1:1), from site to site", "method": "Plane-wave PAW DFT in our DFT code, at the one k-point (¼, ¼, ¼) and at the film's own fixed lattice. r²SCAN found the structures, with the middle of a smooth cutoff at 330 eV in the searches and then at 540 eV. HSE06, DD-PBE0 and HISS are single points at those structures, at 510 eV. DD-PBE0 has 1/ε∞ = 0.267 of exact exchange, by the film's calculated ε∞, and HISS is a double range-separated hybrid. An even number of electrons was relaxed without spin, and then tested for a lower magnetic state in r²SCAN, but not in the hybrids. \"HSE06, relaxed\" is no single point, but has each structure converged again in HSE06. At each charge DFT relaxed starting structures about the site. Where a first round of those gave a form of the wanted sort, with an even number of electrons, a learned potential proposed more. The lowest form of that sort was taken, which needn't be the lowest in the cell. Where hops were searched, it then settled, step by step, into any lower minimum that it reaches with its charge kept, either over less than 0.2 eV or, if that minimum is no hop away, by a way no higher than its lowest hop. The film wasn't annealed about it. The two added O stay bonded: as a molecule at 0, a superoxide at −1 and a peroxide at −2. Unlike other even forms, the molecule was relaxed with spin, as a triplet, and has to keep at least 1.4 of its spin of 2 on its own atoms. Two separate added O may lie lower, and so may the charge −4, as two oxide ions. The first starts lay within about 3.5 Å of the chosen O, and were followed wherever they relaxed to. No dispersion correction was added, which would lower a molecule's energy in the film. Its turning and rattling are treated as harmonic vibrations, which is crude in a wide void. A formation energy has the Fermi level at the same method's conduction edge, counts O from ½O₂ at rest, and has Kumagai and Oba's correction for a charge's images. A level (q/q′) is the Fermi level at which those charges' lowest forms tie. Unless they say otherwise, levels are counted from the same method's conduction edge in the perfect cell, with its atoms at rest, so a positive one is in the band. The valence edge is that cell's highest filled level, and a level under it means that the holes would rather be in the band. Two charges' forms may lie at different places, and what is calculated from both then includes the energy of that move. The edges are from a 2×2×2 mesh through Γ. Electrons that spread over more than a quarter of the atoms are the band's, and give no value. Atoms' charges and spins, lengths and harmonic wavenumbers are r²SCAN's, the last with all but the defect's own atoms held. A free energy adds the ideal gases, those atoms' modes and an O₂'s spin states, less the chosen O's three modes for each O of the film that those atoms include or replace, and no other change in the film's vibrations or edges. To see whether the glass itself had relaxed, each of r²SCAN's forms was undone and relaxed, which can miss a gain. A form one hop away wasn't, and may include one. It's the end of a hop that was recorded, and others may end lower. In, Ga and Zn count as bonded to O, F or N within 2.65, 2.35 and 2.5 Å, and to Cl within 0.35 more. Two anions are bonded within 2.1 Å, or 2.3 with Cl. A metal's count of O leaves out an added O₂. Its bond to O is broken or made if it passes that length by 0.15 Å on both sides. Coordinates are in Å from the middle of the defect's anions, or from the O that has most of a lone hole, as are a form's distances to the chosen site and to other forms. The film's change leaves out any atom that is added or taken out, with its bonds.", "film's_making": "The film is modelled by 8 cubic, periodic and stoichiometric cells of 171 atoms, with no surface and no hydrogen of their own. A learned potential cooled each from a melt, at 10 K/ps from 1,900 to 700 K, at no pressure. r²SCAN relaxed the cells to zero pressure, though a cube keeps a shear stress of about 1 GPa, and aged them: it put a vacancy (neutral, and +2) or a proton at each O, or a hydride beside each metal atom, relaxed, undid that and relaxed again, and kept any form that was over 0.04 eV lower with no O–O or metal–metal bond. A wider search can still find lower ones. A sputtered or ALD film isn't made so, and its structure may differ.", "known_errors": "At 30 sites of ten such defects in three compositions, r²SCAN's search was repeated with up to twice the starts and other random shakes. Of their 55 forms, 51 kept their energy within 0.05 eV. The other four differed by 0.3 to 0.5 eV (20 to 35% of r²SCAN's mean gap), two each way, so a search can miss a lower form. In cells four times as large, relaxed again in r²SCAN at the lower cutoff and with no new search, 55 formation energies moved by 0.13 eV, and 39 levels by 0.12 (root mean squares; both about 9% of that gap). Those of charged added O, of two holes and of two trapped electrons moved by up to 0.5. At the same structures, 16 r²SCAN levels differed in VASP by 0.04 eV, and 47 formation energies by 0.08 (root mean squares; 3 and 6% of that gap). From each method's conduction edge, 27 two-electron levels of added O, and of N, F or Cl in an O's place, lay on average 0.60 eV higher in r²SCAN than in the RPA with G₀W₀'s edge, and 0.42 higher in HSE06 (20 and 14% of G₀W₀'s gap). DD-PBE0's and HISS's differed from the RPA's by 2 and 4% of it (root mean squares).", "lab_check": "No energy or level of this defect in an amorphous film was compared with a measurement, so those and their trends with composition are unchecked. We found no sound measured energy of a peroxide of In, Ga or Zn. In crystals, the enthalpies of making Li₂O₂, SrO₂ and BaO₂ from their metals' oxides and O₂ were compared with measured ones, at 298 K and with r²SCAN's harmonic modes. HSE06's were too high by 0.29 eV for each added O (a root mean square; 49% of their size), which misses our bar of 0.2 eV, DD-PBE0's by 49%, HISS's by 41% and r²SCAN's by 27%. HSE06's changes between metals were off by 17% of the measured changes, within our bar of 50%. HSE06's gap of amorphous InGaZnO₄ is 21% under measured ones, and DD-PBE0's and HISS's are 8 to 9% over.", "cell": {"atoms": "In36 Ga18 Zn18 O99", "side_Å": 13.01, "film's_density_g/cm³": 6.1}, "site": "cell 2, site 105, an O that was chosen beside its cell's widest void, though its defect then led to a lower form of the cell", "cell's_gap_eV": {"r²SCAN": 1.31, "HSE06": 2.38, "DD-PBE0": 3.24, "HISS": 3.29, "HSE06, relaxed": 2.47}, "calculated_static_permittivity_in_the_correction": 13.8, "charges": [{"charge": "0", "starting_structures": "29, of which 1 shared their charge with a band, or had another spin on the molecule", "it_is": "a triplet O₂ molecule", "bonds": ["O–O at 1.230 Å"], "its_anions": [{"atom": "O", "its_metals_(and_how_many_O_each_has)": "In at 2.56 Å (5 O)", "Bader_charge_e": -0.24, "spin": 0.69}, {"atom": "O", "its_metals_(and_how_many_O_each_has)": "none", "Bader_charge_e": 0.0, "spin": 0.96}], "from_the_chosen_site_Å": 5.83, "film's_change": {"furthest_move": "O by 0.52 Å", "move_over_0.5_Å": "1 O", "bonds_made": "1 In–O and 1 Zn–O"}, "its_own_atoms'_wavenumbers_cm⁻¹": [1377, 256, 246, 194, 141, 109], "formation_energy_eV": {"r²SCAN": 0.51, "HSE06": 1.1, "DD-PBE0": 1.09, "HISS": 1.05, "HSE06, relaxed": 1.05}, "to_add_for_a_free_energy_eV": {"against": "0.2 bar of O₂", "100 °C": 0.65, "250 °C": 0.89}}, {"charge": "−1", "starting_structures": "16", "it_is": "a superoxide ion", "bonds": ["O–O at 1.328 Å"], "its_anions": [{"atom": "O", "its_metals_(and_how_many_O_each_has)": "In at 2.35 Å (4 O), Zn at 2.44 Å (4 O)", "Bader_charge_e": -0.37, "spin": 0.48}, {"atom": "O", "its_metals_(and_how_many_O_each_has)": "Ga at 2.09 Å (4 O), In at 2.41 Å (5 O)", "Bader_charge_e": -0.46, "spin": 0.4}], "from_the_chosen_site_Å": 5.36, "film's_change": {"furthest_move": "O by 0.69 Å", "move_over_0.5_Å": "2 O", "bonds_broken": "2 Zn–O", "bonds_made": "2 In–O and 1 Zn–O"}, "its_own_atoms'_wavenumbers_cm⁻¹": [1150, 387, 306, 246, 228, 152], "highest_filled_Kohn–Sham_level,_where_it's_over_the_valence_edge_and_lies_at_the_defect,_from_the_conduction_edge_eV": {"r²SCAN": -0.98, "HSE06": -2.16, "HSE06, relaxed": -2.0}, "formation_energy_eV": {"r²SCAN": -0.01, "HSE06": 0.32, "DD-PBE0": -0.08, "HISS": -0.25, "HSE06, relaxed": 0.26}, "of_which_the_images'_correction_in_r²SCAN_eV": 0.1, "to_add_for_a_free_energy_eV": {"against": "0.2 bar of O₂", "100 °C": 0.71}}, {"charge": "−2", "starting_structures": "41", "it_is": "a peroxide ion", "bonds": ["O–O at 1.487 Å"], "its_anions": [{"atom": "O", "its_metals_(and_how_many_O_each_has)": "Zn at 2.07 Å (3 O), In at 2.27 Å (4 O)", "Bader_charge_e": -0.7}, {"atom": "O", "its_metals_(and_how_many_O_each_has)": "Ga at 1.99 Å (4 O), In at 2.25 Å (5 O)", "Bader_charge_e": -0.73}], "from_the_chosen_site_Å": 5.37, "film's_change": {"furthest_move": "O by 0.69 Å", "move_over_0.5_Å": "2 O and 1 Zn", "bonds_broken": "3 Zn–O", "bonds_made": "2 In–O and 1 Zn–O"}, "its_own_atoms'_wavenumbers_cm⁻¹": [864, 446, 387, 355, 303, 254], "highest_filled_Kohn–Sham_level,_where_it's_over_the_valence_edge_and_lies_at_the_defect,_from_the_conduction_edge_eV": {"r²SCAN": -0.52, "HSE06": -1.62, "DD-PBE0": -2.49, "HISS": -2.61, "HSE06, relaxed": -1.54}, "formation_energy_eV": {"r²SCAN": -0.36, "HSE06": -0.18, "DD-PBE0": -0.93, "HISS": -1.1, "HSE06, relaxed": -0.29}, "of_which_the_images'_correction_in_r²SCAN_eV": 0.39, "to_add_for_a_free_energy_eV": {"against": "0.2 bar of O₂", "100 °C": 0.77}}], "between_the_charges'_forms_in_r²SCAN_Å": {"0 and −1": 1.1, "0 and −2": 1.1, "−1 and −2": 0.0}, "levels_from_the_conduction_edge_eV": {"(0/−2)": {"r²SCAN": -0.44, "HSE06": -0.64, "DD-PBE0": -1.01, "HISS": -1.07, "HSE06, relaxed": -0.67}, "(0/−1)": {"r²SCAN": -0.52, "HSE06": -0.78, "DD-PBE0": -1.16, "HISS": -1.29, "HSE06, relaxed": -0.79}, "(−1/−2)": {"r²SCAN": -0.35, "HSE06": -0.49, "DD-PBE0": -0.85, "HISS": -0.85, "HSE06, relaxed": -0.56}}, "correlation_energy_U,_the_second_electron's_level_less_the_first's_eV": {"r²SCAN": 0.17, "HSE06": 0.29, "DD-PBE0": 0.31, "HISS": 0.44, "HSE06, relaxed": 0.23}, "stablest_of_these_charges_at_the_conduction_edge,_before_any_hop": {"r²SCAN": "−2", "HSE06": "−2", "DD-PBE0": "−2", "HISS": "−2", "HSE06, relaxed": "−2"}, "those_methods_agree_on_it": true, "notes": ["Adding this defect and undoing it lowered the cell by 0.56 eV in r²SCAN, so the search began again from the lower cell, in which the chosen O may have moved, and all values are counted from that.", "At charge 0, a lower form was kept from the search before that. Its film's change may include the difference between the two cells.", "At charge −2, a lower form was kept from the search before that. Its film's change may include the difference between the two cells."], "note_on_the_runs": "A run of rough relaxations has up to four, with the time of all and the steps of the longest.", "run_times": ["rough r²SCAN relaxations of a search, in our DFT code, 28 runs (171 to 173 atoms): 37 to 2,953 s each on 8 vCPUs (AMD EPYC, Intel Xeon).", "rough r²SCAN relaxations of a search, in our DFT code, 68 runs (171 to 173 atoms): 67 to 2,066 s each on 4 vCPUs (AMD EPYC, Intel Xeon).", "relaxations with a learned potential, and not DFT, 6 runs (173 atoms): 4 to 10 s each on one shared H100.", "r²SCAN relaxation and single point, in our DFT code, 7 runs (171 to 173 atoms): 162 to 476 s each on 8 vCPUs (AMD EPYC, Intel Xeon).", "r²SCAN relaxation and single point, in our DFT code (173 atoms): 666 s on 16 vCPUs (AMD EPYC).", "single points in HSE06, DD-PBE0, HISS, with the search for lower states, in our DFT code, 5 runs (171 to 173 atoms): 40 to 286 s each on one H100.", "HSE06 relaxation and single point, in our DFT code, 5 runs (171 to 173 atoms): 26 to 119 s each on one H100.", "r²SCAN force constants by finite differences, in our DFT code, 5 runs (171 to 173 atoms): 229 to 1,952 s each on 8 vCPUs (AMD EPYC, Intel Xeon).", "the molecule O₂ in each method, in our DFT code (2 atoms): 291 s on 8 vCPUs (AMD EPYC).", "single points in r²SCAN, HSE06, DD-PBE0, HISS, with the search for lower states, in our DFT code (171 atoms): 167 s on one H100.", "single points in HSE06, with the search for lower states, in our DFT code (171 atoms): 40 s on one H100."]}